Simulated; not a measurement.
{"formula": "Li2ZnW2O8", "space_group": "P-1", "property": "lattice thermal conductivity", "of": {"temperature_K": 600}, "method": {"name": "the phonons' Boltzmann equation with three-phonon, four-phonon and isotope scattering, and wave-like tunnelling between branches, on forces from r²SCAN", "program": "The DFT code, phono3py 4.13 and FourPhonon 1.3, with our own scripts for the force constants", "known_error": "In our test of r²SCAN near 300 K on 7 crystals with such strongly damped phonons, it was typically a factor of 1.4 from the measured value, and mostly too low."}, "notes": ["The crystal is taken as perfectly ordered, and any mixing of its elements on one kind of site, as in a solid solution, would usually lower the conductivity, and greatly if their masses differ widely.", "The conductivity is a mean over directions, for the perfect lattice as it is at 0 K, whether or not that survives to this temperature.", "The force constants were fitted to the forces in 142 randomly displaced supercells, with Born charges found by perturbation theory with r²SCAN.", "The strongest bonds set the cubic forces' share, which says little of a loosely held atom.", "The carriers' medians are weighted by the heat that each mode carries, and that of the free path needn't be the product of the other two. These medians follow whichever modes still carry the heat, so more scattering can raise them.", "Branches are counted from the lowest at each wavevector.", "The phonons' mesh has 567 wavevectors, and a listed mode's share of the heat is that of all its equivalent wavevectors together. The modes nearest Γ also stand for the longer waves that the mesh misses, so their shares, and those of the lowest frequencies, depend on the mesh. The four-phonon rates are sampled at random, so the lifetime and share of a mode that is scattered mostly that way can be far off.", "Tunnelling between branches is in the conductivity, and is left out of the shares of the heat and of the medians.", "Wavevectors q are in the reciprocal axes of the conventional cell.", "The values leave out spin–orbit coupling.", "The remaining notes are on the crystal's structure and ground state.", "In a wide-gap oxide of Ti, V, Nb, Ta, Mo or W, the gap in r²SCAN is typically 0 to 15% below the measured edge of absorption, by our tests."], "caution": "Some of these results are doubtful; see the notes after them.", "structure": {"cell": {"a": 4.915, "b": 5.641, "c": 5.871, "alpha": 108.65, "beta": 91.88, "gamma": 115.9}, "sites": [["Li", "2i", 0.4742, 0.9327, 0.2538], ["Zn", "1a", 0, 0, 0], ["W", "2i", 0.2356, 0.4639, 0.6654], ["O", "2i", 0.0144, 0.7498, 0.19], ["O", "2i", 0.0529, 0.7216, 0.6648], ["O", "2i", 0.4541, 0.2764, 0.5449], ["O", "2i", 0.4666, 0.2398, 0.0795]], "relaxed_in": "r²SCAN", "starting_structure": "a calculated one from the Open Quantum Materials Database"}, "values": {"conductivity_W_per_m_K": 1.9, "conductivity_by_axis_W_per_m_K": {"a": 2.0, "b": 1.7, "c": 1.8}, "principal_conductivities_W_per_m_K": [1.7, 1.8, 2.2], "isotopically_pure_conductivity_W_per_m_K": 1.9, "conductivity_in_100_nm_grains_W_per_m_K": 1.8, "conductivity_by_axis_within_one_100_nm_grain_W_per_m_K": {"a": 1.8, "b": 1.6, "c": 1.7}, "frequency_below_which_heat_is_carried_in_100_nm_grains_cm-1": {"50%": 70, "90%": 604}, "percent_of_heat_by_the_lowest_three_branches_in_100_nm_grains": 64, "lattice_thermal_diffusivity_mm2_per_s": 0.53, "isochoric_heat_capacity_MJ_per_m3_K": 3.62, "heat_carriers": {"median_free_path_nm": 5.6, "median_speed_km_per_s": 2.7, "median_lifetime_ps": 2.2, "percent_of_heat_capacity_that_carries_half_the_heat": 0.91}, "frequency_below_which_heat_is_carried_cm-1": {"50%": 64, "90%": 583}, "percent_of_heat_by_frequency_cm-1": {"0 to 100": 68, "100 to 200": 7, "200 to 300": 7, "300 to 400": 5, "400 to 500": 2, "500 to 600": 1, "600 to 700": 2, "700 to 800": 2, "over 800": 5}, "percent_of_heat_by_branch": {"1": 19, "2": 27, "3": 22, "4": 1, "5": 2, "6": 1, "7 to 39": 28}, "modes_that_carry_the_most_heat": [{"branch": 3, "at": "q = (1/9, −1/9, 0)", "equivalent_wavevectors": 2, "frequency_cm-1": 42, "speed_km_per_s": 5.2, "lifetime_ps": 9.2, "percent_of_heat": 3.9}, {"branch": 3, "at": "q = (0, 1/9, 0)", "equivalent_wavevectors": 2, "frequency_cm-1": 44, "speed_km_per_s": 5.5, "lifetime_ps": 6.7, "percent_of_heat": 2.8}, {"branch": 2, "at": "q = (1/9, 0, 0)", "equivalent_wavevectors": 2, "frequency_cm-1": 27, "speed_km_per_s": 3.1, "lifetime_ps": 19, "percent_of_heat": 2.7}, {"branch": 1, "at": "q = (1/9, 0, 0)", "equivalent_wavevectors": 2, "frequency_cm-1": 25, "speed_km_per_s": 2.9, "lifetime_ps": 17, "percent_of_heat": 2.2}, {"branch": 3, "at": "q = (1/9, 0, 0)", "equivalent_wavevectors": 2, "frequency_cm-1": 49, "speed_km_per_s": 5.5, "lifetime_ps": 4.8, "percent_of_heat": 2.2}, {"branch": 3, "at": "q = (1/9, −1/9, 1/7)", "equivalent_wavevectors": 2, "frequency_cm-1": 64, "speed_km_per_s": 5.1, "lifetime_ps": 5.6, "percent_of_heat": 2.1}, {"branch": 3, "at": "q = (0, 1/9, −1/7)", "equivalent_wavevectors": 2, "frequency_cm-1": 46, "speed_km_per_s": 4.8, "lifetime_ps": 4.6, "percent_of_heat": 1.7}, {"branch": 3, "at": "q = (0, 0, 1/7)", "equivalent_wavevectors": 2, "frequency_cm-1": 45, "speed_km_per_s": 4.9, "lifetime_ps": 3.8, "percent_of_heat": 1.5}], "heat_capacity_weighted_anharmonic_linewidth_percent_of_frequency": 7.9, "that_linewidth_without_four_phonon_scattering_percent": 4.6, "cubic_forces_at_classical_thermal_displacements_percent_of_harmonic": 21, "four_phonon_percent_of_heat_carrying_phonons_scattering": 20, "tunnelling_percent_of_conductivity": 34}, "ground_state": {"method": "r²SCAN", "program": "dft", "energy_above_hull_meV_per_atom": 0, "magnetic_order": "none"}, "notes_on_the_results": {"notes": ["The direction of the lowest principal value lies 27° from b.", "The conductivity would be 23% higher without four-phonon scattering, and unchanged in the relaxation-time approximation.", "Our own correction for the longest sound waves, which phono3py's mesh samples poorly, gives 9% of the conductivity.", "The grains' walls are taken to scatter every phonon. The conductivity in grains includes 0.65 W/(m K) of tunnelling, which was calculated again with the walls' scattering added to the modes' widths. The values by axis within one grain include tunnelling.", "Tunnelling isn't calculated again for the mean values without four-phonon scattering and with one isotope of each element, but is held at 0.65 W/(m K).", "By the fitted force constants, the lowest optical mode at Γ is 100 cm⁻¹, with 86% of its kinetic energy on Zn; and the lowest mode of the waves that double the cell, at q = (0, 1/2, 0), is 63 cm⁻¹, with 79% of its kinetic energy on W and 21% on O. A mode can be low because its atoms are heavy, so these shares needn't show which atom is held most loosely.", "At 600 K its phonons are strongly damped. Heat then also shifts their frequencies, which is left out, and can change the value by a third or more.", "A separate calculation of its harmonic spectrum, by frozen waves, found no imaginary mode at its own wavevectors."]}, "run_times": {"this_property": ["Drawing of randomly displaced supercells: 2 s on 4 vCPUs (Intel Xeon).", "r²SCAN single point, 90 runs: from 12 s (39 atoms, 2×2×2 k-mesh) to 35 s (65 atoms, 6 k-points) on 4 vCPUs, summing to 35 min.", "r²SCAN single point, 56 runs: from 4 s (65 atoms, 2×2×2 k-mesh) to 42 s (65 atoms, 9 k-points) on 16 vCPUs, summing to 11 min.", "r²SCAN DFPT permittivity and Born charges with their ground state (13 atoms, 72 k-points, further k-points of its own for the field's response): 11 s on 16 vCPUs (AMD EPYC).", "phono3py and FourPhonon, phonon Boltzmann transport with three-phonon scattering and randomly sampled four-phonon processes, after a fit of force constants to given forces (13 atoms, 567 three-phonon q-points): 8.0 min on 16 vCPUs (AMD EPYC).", "Together these used 7.3 vCPU-hours."]}}